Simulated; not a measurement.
{"formula": "Ba3Ca4Au4", "space_group": "Immm", "property": "orbital make-up of the electronic states", "method": {"name": "r²SCAN, with Löwdin's projections of the states", "program": "our DFT code", "known_error": "In our tests on 61 crystals, our DFT code and VASP agreed within 0.05 eV on a centre and 1 point on a share nine times in ten, but another choice of orbitals often changes a share by 10 to 60% of itself, and typically moves a centre by 0.1 eV, or by 0.3 for an early metal's d and 0.7 for a metal's p."}, "notes": ["Our DFT code projects the states on free atoms' orbitals, made orthogonal by Löwdin's method, and our own script averages over energy, so counts and shares are approximate.", "A shell's centre is the mean energy of the middle 80% of its filled states, over all its element's atoms, and its marks are the means around their 10% and 90% points. Its count includes its share of the bonds, so a formally empty shell has one too.", "Energies are from the Fermi level, and states are counted down to −12 eV, or −17 for Ba 5p. A shell may have gaps between its marks, so its centre is a mean and needn't be a level. Weight in a distant band can pull a mark far out, and the centre too.", "Densities of states are of both spins, and are converged to about 5%, except beside narrow peaks and in dips. Those at the Fermi level are averaged over about 0.1 eV, so beside a steep edge they take in its tail.", "The rest of the states lies in shells that aren't named, such as most elements' outer s, or in no orbital, as between the atoms. Most metals' empty p shells aren't projected on, so their neighbours' counts and shares take in part of that weight.", "The empty d shells of Ba and Ca are projected on for the shares, and not for the counts.", "The d shells of Ba and Ca are wide enough to take in part of the neighbours' states, so their weight at the Fermi level can be too high.", "These states are calculated without spin–orbit coupling, which would split Au 5d and Ba 5p."], "values": {"filled_shells": {"Ba 5p": {"electrons_per_atom": 6.0, "centre_eV": -14.37, "lower_mark_eV": -14.7, "upper_mark_eV": -14.1}, "Au 5d": {"electrons_per_atom": 9.9, "centre_eV": -4.75, "lower_mark_eV": -5.0, "upper_mark_eV": -4.5}}, "states_at_the_fermi_level_per_eV_per_atom": 0.79, "mean_states_per_eV_per_atom_in_ranges_from_the_fermi_level": {"−1.5 to 0 eV": 0.5, "−0.3 to 0 eV": 0.64, "0 to 0.3 eV": 0.99, "0 to 1.5 eV": 1.09}, "shares_at_the_fermi_level_percent": {"Ba 5d": 42, "Ca 3d": 22, "Au 5d": 2, "the rest": 34}, "states_at_the_fermi_level_per_eV_per_atom_of_its_element": {"Ba 5d": 1.21, "Ca 3d": 0.48, "Au 5d": 0.041}}, "structure": {"cell": {"a": 4.374, "b": 9.466, "c": 17.6}, "sites": [["Ba", "2a", 0, 0, 0], ["Ba", "4j", 0.5, 0, 0.3965], ["Ca", "8l", 0, 0.3121, 0.3255], ["Au", "4h", 0, 0.2211, 0.5], ["Au", "4i", 0, 0, 0.2443]], "relaxed_in": "r²SCAN", "starting_structure": "a calculated one from the Alexandria database"}, "ground_state": {"method": "r²SCAN", "program": "our DFT code", "energy_above_hull_meV_per_atom": 38, "magnetic_order": "none"}, "notes_on_the_results": {"notes": ["Within 1.5 eV of the Fermi level the density of states, per eV and atom and averaged over about 0.1 eV, is highest (1.33) at +1.05 eV. Within 1.5 eV of the Fermi level it is lowest (0.36) at −0.40 eV."]}, "run_times": {"this_property": ["Our DFT code, r²SCAN single point with density of states, 2 runs (11 atoms, 9×9×9 k-mesh, 16×16×16 k-mesh for the density of states): 97 to 98 s each on 16 vCPUs (AMD EPYC).", "Of these, the runs added for the analysis of the shells (methods run: r²SCAN) used 26 vCPU-minutes.", "Of these, the runs added for the analysis of the Fermi level (methods run: r²SCAN) used 26 vCPU-minutes.", "A calculation may also rest on runs that weren't added for it."]}}